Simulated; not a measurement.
{"formula": "CuCoP2O7", "space_group": "P1", "property": "magnetic ordering temperature, exchange couplings and magnons", "method": {"name": "r²SCAN+U (U = 2.3 eV on Co) fit to collinear orders' energies, with a classical Monte Carlo", "program": "The DFT code and UppASD 6.0.2", "known_error": "On oxides and fluorides with a U it was mostly too low, and came within a quarter of the measured ordering temperature for 7 of 9 in our first test but only 1 of 11 in a second, where it gave 0.1 to 2 times the measured one, and it was far too high for a ferromagnetic iodide."}, "notes": ["The couplings are from the energies of collinear orders, with the relaxed crystal held. 27 runs were made, in cells of up to 22 atoms. The k-meshes have 40 to 96 points.", "The magnons are from linear spin-wave theory without anisotropy.", "This fit gave KCuF₃ five times its measured temperature, so with spins on Cu its temperatures may be far too high.", "The Curie–Weiss temperature is much rougher than an ordering temperature, and can have the wrong sign where couplings compete.", "A coupling's neighbours are the number of such pairs that an atom of its first site has, on average.", "With a U the couplings and magnons may still be too strong. Classical spins order too low, which can hide that in the temperature.", "The remaining notes are on the crystal's structure and ground state.", "r²SCAN binds monovalent Cu in oxides too weakly against divalent Cu and the metal, by about 0.1 eV for each Cu atom in our test against measurement. So it makes Cu₂O unstable against CuO and Cu, though the real one is stable.", "r²SCAN+U can choose the wrong magnetic order, or give one to a crystal that really has none."], "caution": "The crystal's structure or ground state is in some doubt; see the notes after the results.", "structure": {"cell": {"a": 4.553, "b": 5.234, "c": 5.409, "alpha": 101.3, "beta": 100.85, "gamma": 101.11}, "sites": [["Cu", "1a", 0, 0, 0], ["Co", "1a", 0.9899, 0.6452, 0.4061], ["P", "1a", 0.4231, 0.512, 0.8951], ["P", "1a", 0.6039, 0.0998, 0.4764], ["O", "1a", 0.2427, 0.3544, 0.0471], ["O", "1a", 0.2398, 0.671, 0.7518], ["O", "1a", 0.2906, 0.9322, 0.3091], ["O", "1a", 0.5322, 0.3079, 0.6959], ["O", "1a", 0.7277, 0.6954, 0.068], ["O", "1a", 0.7883, 0.2534, 0.325], ["O", "1a", 0.7876, 0.9318, 0.6182]], "relaxed_in": "r²SCAN+U (U = 2.3 eV on Co)", "starting_structure": "a calculated one from the Alexandria database"}, "values": {"neel_temperature_K": 40, "mean_field_temperature_K": 56, "curie_weiss_temperature_K": -28, "model_keeps_the_order": true, "magnon_bandwidth_meV": 39, "fastest_magnon_speed_km_per_s": 5.1, "slowest_magnon_speed_km_per_s": 1.6, "mean_spins_with_what_they_induce_μB": {"Cu": 1.0, "Co": 3.0}, "chief_couplings": [{"pair": "Cu–Co", "distance_Å": 3.14, "neighbours": 1, "spins": "opposed", "J_meV": -3.65}, {"pair": "Cu–Co", "distance_Å": 3.37, "neighbours": 1, "spins": "opposed", "J_meV": -1.13}, {"pair": "Cu–Co", "distance_Å": 3.66, "neighbours": 1, "spins": "opposed", "J_meV": -0.91}, {"pair": "Cu–Co", "distance_Å": 4.87, "neighbours": 1, "spins": "parallel", "J_meV": 0.42}, {"pair": "Cu–Co", "distance_Å": 5.1, "neighbours": 1, "spins": "opposed", "J_meV": -3.08}, {"pair": "Cu–Co", "distance_Å": 5.45, "neighbours": 1, "spins": "parallel", "J_meV": 0.22}, {"pair": "Cu–Cu", "distance_Å": 5.23, "neighbours": 2, "spins": "parallel", "J_meV": 0.65}, {"pair": "Cu–Cu", "distance_Å": 5.41, "neighbours": 2, "spins": "parallel", "J_meV": -0.67}, {"pair": "Cu–Cu", "distance_Å": 6.24, "neighbours": 2, "spins": "opposed", "J_meV": -2.03}, {"pair": "Cu–Cu", "distance_Å": 6.38, "neighbours": 2, "spins": "opposed", "J_meV": -1.7}, {"pair": "Co–Co", "distance_Å": 5.23, "neighbours": 2, "spins": "parallel", "J_meV": -0.57}, {"pair": "Co–Co", "distance_Å": 5.41, "neighbours": 2, "spins": "parallel", "J_meV": 0.6}, {"pair": "Co–Co", "distance_Å": 6.24, "neighbours": 2, "spins": "opposed", "J_meV": -0.95}]}, "ground_state": {"method": "r²SCAN+U", "program": "dft", "energy_above_hull_meV_per_atom": 25, "magnetic_order": "antiferromagnetic"}, "notes_on_the_results": {"notes": ["They are fitted to E = −Σ J e·e over pairs of unit vectors, so a positive J favours parallel spins. There are 16 couplings, out to 6.4 Å, which take in those of longer bonds. Of the couplings, 3 are too small to tell from none, and taken as none. The fit has no separate term for 3 bonds within that reach, the shortest at 5.62 Å, so their couplings are either missing or taken in by others. The fit misses the energies by 0.06 meV per spin, where those energies span 13 meV per spin.", "All of one atom's couplings add up to: Cu +16.8, Co +11.4 meV. In such a sum each counts as positive where it favours this order. In the model, parallel spins lie 13 meV per spin above this order, with the structure held.", "In the model this order is stable against every small turn, so no spiral, canting or other order lies lower.", "With the same couplings, quantum spins that all had one S would have mean-field and Curie–Weiss temperatures (S + 1)/S times as large as these classical ones. But the model's moments differ in size, and if the real spins do too, no such factor holds.", "The remaining notes are on the crystal's structure and ground state.", "The crystal lies 25 meV per atom above another structure of this formula, one built by analogy with a form of ZnCoP₂O₇, in space group P2_1/c.", "The crystal has moments on Cu, which has no U, and in our tests on such compounds the gap in r²SCAN+U was typically a third of HSE06's."]}, "run_times": {"this_property": ["r²SCAN+U single point, 25 runs (22 atoms, spin-polarised): from 12 s (40 k-points) to 24 s (48 k-points) on 16 vCPUs (AMD EPYC), summing to 7.4 min.", "r²SCAN+U single point, 2 runs (11 atoms, 96 k-points, spin-polarised): 30 to 34 s each on 4 vCPUs (AMD EPYC).", "UppASD, classical Heisenberg Monte Carlo temperature scan with the model's ground state and spin waves (4 spins and 26 couplings per cell, supercells of some thousands of spins): 21 s on 16 vCPUs (AMD EPYC).", "Together these used 2.1 vCPU-hours."]}}